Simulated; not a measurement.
{"formula": "MnTe2O5", "space_group": "P4_2/nbc", "property": "relaxed structure and formation energy", "method": {"name": "r²SCAN+U (U = 1.7 eV on Mn)", "program": "our DFT code", "known_error": "On oxides and halides with a U in our tests, it missed measured formation enthalpies by 0.03 eV per atom and volumes by 1% on average. Its competing phases and elements may have used any of our builds. Put on one zero, their energies agreed within 0.13 meV per atom in nine of ten, but about one magnetic run in fifty ended in another state."}, "notes": ["A learned potential took the relaxation's first steps, and DFT finished it. No distortion of lower symmetry was looked for, except any that an order of spins or orbitals brings, so the crystal may be unstable against one.", "The values with spin–orbit coupling rest on a further run, with no atom moved and the spins started along c. All the others leave it out. In our tests on six compounds, our DFT code and VASP differed by 0.01 eV per atom on average in the coupling's effect on the formation energy.", "The hull is built from a list of measured and predicted phases of these elements, in the same method. Most of those were relaxed by a learned potential and then loosely by DFT, which in a few left the potential's cell as it was.", "The energies of the metals with a U, and of O₂, F₂ and Cl₂, each have a shift that is fitted to measured formation enthalpies.", "A label such as Mn1 counts that element's sites, in the structure's order.", "The formation energy is relative to Mn's fitted energy, trigonal Te and O₂'s fitted energy.", "In our tests on oxides of divalent Mn or Ni, the gap in r²SCAN with a U was mostly too narrow, by up to 1.8 eV.", "r²SCAN+U can choose the wrong magnetic order, or give one to a crystal that really has none."], "structure": {"origin_choice": 2, "cell": {"a": 8.814, "c": 12.967}, "sites": [["Mn", "4a", 0.25, 0.25, 0], ["Mn", "4c", 0.25, 0.25, 0.25], ["Te", "16k", 0.0381, 0.5643, 0.117], ["O", "8j", 0.5537, 0.5537, 0.25], ["O", "16k", 0.0248, 0.1242, 0.952], ["O", "16k", 0.1024, 0.17, 0.3655]], "relaxed_in": "r²SCAN+U (U = 1.7 eV on Mn)", "before_relaxation": {"source": "a measured one from the Crystallography Open Database", "space_group": "P4_2/nbc", "origin_choice": 2, "cell": {"a": 8.761, "c": 12.99}, "sites": [["Mn", "4a", 0.25, 0.25, 0], ["Mn", "4c", 0.25, 0.25, 0.25], ["Te", "16k", 0.0384, 0.5629, 0.1176], ["O", "8j", 0.5536, 0.5536, 0.25], ["O", "16k", 0.0243, 0.1251, 0.9511], ["O", "16k", 0.1005, 0.1698, 0.3655]]}}, "values": {"formation_energy_eV_per_atom": -1.437, "energy_above_hull_meV_per_atom": 3, "band_gap_eV": 2.3, "gap_is_direct": false, "least_direct_gap_eV": 2.33, "density_g_per_cm3": 5.14, "volume_Å3_per_atom": 15.74, "magnetic_order": "antiferromagnetic", "kind_of_order_is_decided_in_this_method": true, "net_moment_μB_per_formula_unit": 0.0, "formation_energy_with_spin_orbit_eV_per_atom": -1.423, "band_gap_with_spin_orbit_eV": 2.26, "dimensions_of_bonding": 3, "is_polar": false, "nearest_neighbours_Å": {"Te–O": 1.88, "Mn–O": 2.11}, "neighbours": {"Mn1": "8 O (4 at 2.29 and 4 at 2.36 Å) [MnO₈ square antiprism]", "Mn2": "6 O (4 at 2.11 and 2 at 2.45 Å)", "Te": "4 O (3 at 1.88 to 2.02 and 1 at 2.27 Å)", "O1": "2 Te at 2.02 Å (131° apart) and 1 Mn at 2.45 Å", "O2": "2 Te at 1.89 and 2.27 Å and 1 Mn at 2.36 Å", "O3": "1 Te at 1.88 Å and 2 Mn at 2.11 and 2.29 Å"}, "shortest_distances_of_other_pairs_Å": {"Mn–Mn": 3.24}, "lowest_mixture_of_other_formulas": [{"formula": "Mn2Te3O8", "space_group": "C2/c", "share_of_atoms": 0.812, "formation_energy_eV_per_atom": -1.505, "structure_is_from": "the Materials Project"}, {"formula": "TeO2", "space_group": "P4_32_12", "share_of_atoms": 0.188, "formation_energy_eV_per_atom": -1.155, "structure_is_from": "the Materials Project"}], "energy_above_that_mixture_meV_per_atom": 3}, "measured": ["Measured at an unlisted temperature: a = 8.761 Å and c = 12.990 Å (Miletich, Mineralogy and Petrology, 1993; COD 9009835). The relaxed volume is 1.0% larger. In the measured cell, the relaxed fractional coordinates put every atom within 0.02 Å of its measured place.", "Measured: volume 15.85 Å³/atom (diffraction).", "Measured: volume 15.58 Å³/atom (diffraction)."], "notes_on_the_results": {"notes": ["Through its 8 O, Mn1 shares edges with 2 Mn and 4 Te, and corners with 4 Te. Through its 6 O, Mn2 shares edges with 2 Mn, and corners with 8 Te. Through its 4 O, Te shares edges with 1 Mn and 1 Te, and corners with 3 Mn and 1 Te (Te–O–Te 131°).", "Another structure of this formula, one from the Materials Project in space group Pbcn, lies 10 meV per atom above the crystal.", "The relaxed crystal is itself among the listed phases, one from the Materials Project, and the Materials Project or the COD lists a sample in its space group.", "Occupations of the d shells' natural orbitals, out of 1 for each spin, with U = 1.7 eV on Mn: Mn1, majority 1.00 × 3, 0.99 × 2 and minority 0.06 × 2, 0.05 × 2, 0.02; Mn2, majority 1.00 × 2, 0.99 × 3 and minority 0.11, 0.06, 0.03 × 2, 0.02.", "The band gap is indirect, from A to Γ. The least direct gap lies at Γ."]}, "run_times": {"relaxation_and_ground_state": ["The learned potential PET-OMat, first guess at the structure, which DFT may not use (64 atoms): 10 s on 4 vCPUs (AMD EPYC).", "Our DFT code, r²SCAN+U single point (64 atoms, 18 k-points, spin-polarised): 6.1 min on 4 vCPUs (AMD EPYC 7R43).", "Our DFT code, r²SCAN+U single point, 3 runs (64 atoms, 36 k-points, spin-polarised): 4 to 5 s each on one H100 GPU, summing to 13 s.", "Our DFT code, r²SCAN+U relaxation (64 atoms, 18 k-points, spin-polarised, 7 steps): 3.0 min on 4 vCPUs (AMD EPYC 9R45).", "Our DFT code, r²SCAN+U single point, 38 runs (spin-polarised, light settings): from 19 s to 2.3 min (both of those: 64 atoms, 18 k-points) on 16 vCPUs, summing to 28 min.", "Our DFT code, r²SCAN+U single point with band energies, 2 runs (64 atoms, spin-polarised): 4 s (8 k-points, bands at 8 k-points) and 6 s (36 k-points, bands at 16 k-points) on one H100 GPU.", "Our DFT code, r²SCAN+U single point with band energies (64 atoms, 36 k-points, bands at 6 k-points, spin-polarised): 84 s on 16 vCPUs (Intel Xeon).", "Our DFT code, r²SCAN+U+SOC single point with band energies (64 atoms, 8 k-points, bands at 8 k-points): 42 s on one H100 GPU.", "Together these used 8.4 vCPU-hours and 66 s of an H100."]}}